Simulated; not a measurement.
{"formula": "Yb(OH)3", "space_group": "R-3", "property": "relaxed structure and formation energy", "method": {"name": "r²SCAN", "program": "our DFT code", "known_error": "On oxides and halides in our tests, it missed measured formation enthalpies by 0.07 eV per atom and volumes by 1% on average. Its competing phases and elements may have used any of our builds. Put on one zero, their energies agreed within 0.13 meV per atom in nine of ten, but about one magnetic run in fifty ended in another state."}, "notes": ["A learned potential took the relaxation's first steps, and DFT finished it. No distortion of lower symmetry was looked for, except any that an order of spins or orbitals brings, so the crystal may be unstable against one.", "The values with spin–orbit coupling rest on a further run, with no atom moved and the spins started along c. All the others leave it out. In our tests on six compounds, our DFT code and VASP differed by 0.01 eV per atom on average in the coupling's effect on the formation energy.", "The hull is built from a list of measured and predicted phases of these elements, in the same method. Most of those were relaxed by a learned potential and then loosely by DFT, which in a few left the potential's cell as it was.", "The formation energy leaves out zero-point energy, which matters with so much hydrogen.", "A label such as Yb1 counts that element's sites, in the structure's order.", "The formation energy is relative to fcc Yb, O₂ molecules and H₂ molecules.", "r²SCAN binds trivalent Yb too weakly, by about 0.6 eV for each Yb atom beyond its usual error, and divalent YbCl₂ by 0.4, in our tests against measurement. It also puts Yb's filled 4f levels too high, which narrows the gap of a compound of divalent Yb or closes it.", "Beside the open 4f shell of trivalent Ce, Eu or Yb, the gap in r²SCAN usually opens at the 4f levels, and was 4 to 8 times too narrow in our tests on five oxides.", "With spin–orbit coupling a gap in r²SCAN is usually too narrow, so it needn't be nearer the real one than the gap without.", "r²SCAN can choose the wrong magnetic order, or give one to a crystal that really has none."], "caution": "Some of these results are doubtful; see the notes after them.", "structure": {"cell": {"a": 11.577, "c": 7.13}, "sites": [["Yb", "3a", 0, 0, 0], ["Yb", "9e", 0.5, 0, 0], ["O", "18f", 0.0035, 0.1669, 0.1658], ["O", "18f", 0.0505, 0.2666, 0.6026], ["H", "18f", 0.0364, 0.7939, 0.9155], ["H", "18f", 0.092, 0.2274, 0.6814]], "relaxed_in": "r²SCAN", "before_relaxation": {"source": "a guess, made by putting other elements into another crystal's structure, and relaxing or resizing it with learned potentials", "space_group": "R-3", "cell": {"a": 11.559, "c": 7.134}, "sites": [["Yb", "3a", 0, 0, 0], ["Yb", "9e", 0.5, 0, 0], ["O", "18f", 0.0034, 0.1661, 0.1669], ["O", "18f", 0.0499, 0.2652, 0.6018], ["H", "18f", 0.0362, 0.7943, 0.9147], ["H", "18f", 0.0913, 0.2253, 0.6806]]}}, "values": {"formation_energy_eV_per_atom": -1.93, "energy_above_hull_meV_per_atom": 0, "cohesive_energy_eV_per_atom": 4.44, "band_gap_eV": 0.85, "gap_is_direct": true, "least_direct_gap_eV": 0.85, "density_g_per_cm3": 5.4, "volume_Å3_per_atom": 9.85, "magnetic_order": "ferromagnetic", "kind_of_order_is_decided_in_this_method": false, "net_moment_μB_per_formula_unit": 1.0, "formation_energy_with_spin_orbit_eV_per_atom": -1.948, "band_gap_with_spin_orbit_eV": 0.64, "dimensions_of_bonding": 3, "is_polar": false, "nearest_neighbours_Å": {"O–H": 0.98, "Yb–O": 2.23}, "neighbours": {"Yb1": "6 O at 2.25 Å [YbO₆ octahedron, angles 85 to 95°]", "Yb2": "6 O (2 at 2.23 and 4 at 2.25 Å) [YbO₆ octahedron, angles 87 to 93°]", "O1": "1 H at 0.98 Å and 2 Yb at 2.25 Å (Yb–O–Yb 131°)", "O2": "1 H at 0.99 Å and 2 Yb at 2.23 and 2.25 Å (Yb–O–Yb 133°)", "H1": "1 O at 0.98 Å, facing 1 O at 1.90 Å (O–H···O 178°)", "H2": "1 O at 0.99 Å, facing 1 O at 1.77 Å (O–H···O 177°)"}, "lowest_mixture_of_other_formulas": [{"formula": "YbO(OH)", "space_group": "P2_1/m", "share_of_atoms": 0.571, "formation_energy_eV_per_atom": -2.592, "structure_is_from": "the Materials Project"}, {"formula": "H2O", "space_group": "Cmc2_1", "share_of_atoms": 0.429, "formation_energy_eV_per_atom": -1.045, "structure_is_from": "the Materials Project"}], "energy_above_that_mixture_meV_per_atom": -2}, "measured": ["Measured on Yb(OH)3 (phase not stated): density 6.33 g/cm³ (single crystal, pycnometer).", "Measured on Yb(OH)3 (phase not stated): density 6.46 g/cm³ (single crystal, X-ray)."], "notes_on_the_results": {"notes": ["The lowest orders that were compared lie within 1 meV per magnetic atom of each other, so in this method the crystal would order only below about 10 K, if at all, unless other pairs of spins couple more strongly.", "Through its 6 O, each Yb shares corners with 6 Yb (Yb–O–Yb 131 to 133°).", "Learned potentials relaxed some other structures of this formula and put them higher, and DFT didn't calculate them, so one may still be lower. The nearest are in space groups P6_3/m and P2_1/m, and are estimated to lie about 15 and 15 meV per atom higher.", "The relaxed crystal is itself among the listed phases, one built by analogy with a form of LuO₃H₃.", "The magnetic order is undecided, since the lowest states are too close to rank with confidence.", "The gap depends on the order: in r²SCAN and on the same k-points, another state, with opposed spins and no net moment, has a gap that is 0.06 eV wider.", "The band gap is direct, at the zone-boundary point k = (0, 1, 0.5). Both edges of the gap belong to the minority spin. Here k is in the reciprocal axes of the conventional cell."]}, "run_times": {"relaxation_and_ground_state": ["The learned potential PET-MAD, first guess at the structure, which DFT may not use (28 atoms): 12 s on 4 vCPUs (AMD EPYC).", "Our DFT code, r²SCAN single point, 2 runs (28 atoms): 18 s (54 k-points, light settings) and 44 s (32 k-points, spin-polarised) on 4 vCPUs (Intel Xeon).", "Our DFT code, r²SCAN single point, 13 runs (spin-polarised): from 8 s (28 atoms, 54 k-points, light settings) to 79 s (28 atoms, 162 k-points) on 16 vCPUs, summing to 6.2 min.", "Our DFT code, r²SCAN relaxation (28 atoms, 4×4×4 k-mesh, spin-polarised, 7 steps): 14 s on 16 vCPUs (AMD EPYC).", "Our DFT code, r²SCAN single point with band energies, 4 runs (28 atoms, spin-polarised): from 17 s (54 k-points, bands at 12 k-points) to 37 s (162 k-points, bands at 97 k-points) on 16 vCPUs (Intel Xeon), summing to 94 s.", "Our DFT code, r²SCAN+SOC single point with band energies, 2 runs (28 atoms, 54 k-points): 21 s (bands at 12 k-points) and 25 s (with a search for the band edges over many further k-points) on 16 vCPUs (AMD EPYC).", "Together these used 2.4 vCPU-hours."]}}